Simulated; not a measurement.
{"formula": "SrAu10Sn", "space_group": "Pmmm", "property": "Bader charges", "method": {"name": "r²SCAN, with Bader's analysis of the density", "program": "our DFT code", "known_error": "In our tests on over 100 crystals, our DFT code's and VASP's mean charges of an element differed by 0.01 e in the median, and by about 0.3 e at most, in perchlorates, where our DFT code's match a calculation with all the electrons."}, "notes": ["Sites are numbered by element in the order of the structure's list, and are given only where an element's atoms differ by 0.05 e or more.", "A Bader charge is not an oxidation state: in a salt it's usually smaller, and in an alloy it also counts how the atoms share the space.", "Our own script averages the atoms' charges, and gives any maximum of the density on a bond between two like atoms of a non-metal or metalloid to those atoms.", "Electrons between the atoms, as in an electride, count as an atom's unless the density has a maximum there.", "The values leave out spin–orbit coupling."], "values": {"mean_charges_e": {"Sr": 1.52, "Au": -0.22, "Sn": 0.69}, "charges_of_unlike_sites_e": {"Au1": -0.14, "Au2": -0.25, "Au3": -0.22, "Au4": -0.29, "Au5": -0.2}, "mean_basin_volumes_Å3": {"Sr": 18.9, "Au": 20.8, "Sn": 25.0}}, "structure": {"cell": {"a": 4.64, "b": 5.63, "c": 9.643}, "sites": [["Sr", "1a", 0, 0, 0], ["Au", "1d", 0.5, 0, 0.5], ["Au", "1f", 0.5, 0.5, 0], ["Au", "2q", 0, 0, 0.3405], ["Au", "2r", 0, 0.5, 0.185], ["Au", "4v", 0.5, 0.2445, 0.2441], ["Sn", "1g", 0, 0.5, 0.5]], "relaxed_in": "r²SCAN", "starting_structure": "a calculated one from the Alexandria database"}, "ground_state": {"method": "r²SCAN", "program": "our DFT code", "energy_above_hull_meV_per_atom": 60, "magnetic_order": "none"}, "run_times": {"this_property": ["Our DFT code, r²SCAN single point with Bader charges (12 atoms, 378 k-points): 30 s on 16 vCPUs (Intel Xeon)."]}}